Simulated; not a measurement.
{"formula": "C6H9N3S", "space_group": "P-1", "property": "refractive index and optical absorption", "method": {"name": "r²SCAN+rVV10 by independent particles, moved to HSE06's gap, without excitons, local fields, phonons or spin–orbit coupling", "program": "dft", "known_error": "In our tests on three crystals of molecules or rare-gas atoms the refractive index was 6 to 9% too high, partly because their relaxed cells are denser than the measured ones."}, "notes": ["Local fields, which are strong in a molecule or a molecular ion, would lower the index most along its bonds, and can halve the birefringence.", "The onsets rest on HSE06's gap, which is too narrow in such crystals, and leave out excitons, which lower a real edge and so take back much of that error, or reverse it. In our two tests, that gap lay 0.3 and 0.4 eV above the measured edge of absorption.", "Coordinates of k are in the reciprocal axes of the conventional cell.", "The remaining notes are on the crystal's structure and ground state.", "In a crystal of molecules, the gap in r²SCAN+rVV10 was typically 35 to 45% narrower than by G₀W₀ in our tests."], "values": {"refractive_index_at_long_wavelengths": 1.81, "electronic_permittivity": 3.29, "refractive_index_at_589_nm": 1.87, "refractive_index_at_589_nm_by_polarisation": {"at 46° from c": 1.64, "at 29° from b": 1.87, "at 35° from a": 2.07}, "birefringence_at_long_wavelengths": 0.37, "birefringence_at_589_nm": 0.431, "abbe_number": 19, "onset_of_direct_absorption_at_1_per_μm_eV": 4.02, "onset_above_band_gap_eV": 0.28, "onset_of_direct_absorption_at_10_per_μm_eV": 4.17, "direct_absorption_at_589_nm_per_μm": 0, "efficiency_of_an_ideal_solar_cell_0.5_μm_thick_by_direct_absorption_percent": 0.1}, "structure": {"cell": {"a": 8.358, "b": 9.152, "c": 10.563, "alpha": 66.73, "beta": 73.53, "gamma": 76.2}, "sites": [["C", "2i", 0.0701, 0.3691, 0.3387], ["C", "2i", 0.0743, 0.2417, 0.9742], ["C", "2i", 0.0899, 0.7064, 0.0388], ["C", "2i", 0.0998, 0.6361, 0.6167], ["C", "2i", 0.1442, 0.2295, 0.3052], ["C", "2i", 0.1456, 0.144, 0.8914], ["C", "2i", 0.2178, 0.6064, 0.9659], ["C", "2i", 0.2317, 0.5099, 0.5804], ["C", "2i", 0.2526, 0.7563, 0.1831], ["C", "2i", 0.2678, 0.8477, 0.5869], ["C", "2i", 0.3211, 0.0599, 0.8718], ["C", "2i", 0.3259, 0.1851, 0.2486], ["H", "2i", 0.1349, 0.4631, 0.3288], ["H", "2i", 0.1343, 0.2689, 0.0384], ["H", "2i", 0.1292, 0.9327, 0.267], ["H", "2i", 0.1395, 1.0169, 0.6767], ["H", "2i", 0.159, 0.582, 0.8977], ["H", "2i", 0.1698, 0.4078, 0.6011], ["H", "2i", 0.2666, 0.4931, 0.0394], ["H", "2i", 0.2988, 0.5495, 0.4704], ["H", "2i", 0.3236, 0.8332, 0.3102], ["H", "2i", 0.3276, 0.6663, 0.9022], ["H", "2i", 0.3273, 0.4702, 0.644], ["H", "2i", 0.3275, 0.9492, 0.8539], ["H", "2i", 0.3455, 0.161, 0.1515], ["H", "2i", 0.3491, 0.0379, 0.5864], ["H", "2i", 0.3723, 0.0317, 0.9643], ["H", "2i", 0.3945, 0.2827, 0.2269], ["H", "2i", 0.3808, 0.0771, 0.3244], ["H", "2i", 0.4022, 0.1373, 0.7818], ["N", "2i", 0.0289, 0.1396, 0.3283], ["N", "2i", 0.0342, 0.1356, 0.828], ["N", "2i", 0.1117, 0.7719, 0.1297], ["N", "2i", 0.1219, 0.7791, 0.6224], ["N", "2i", 0.234, 0.8517, 0.2555], ["N", "2i", 0.249, 0.9765, 0.6202], ["S", "2i", 0.4279, 0.6281, 0.1606], ["S", "2i", 0.4541, 0.7724, 0.5064]], "relaxed_in": "r²SCAN+rVV10", "starting_structure": "a measured one from the Crystallography Open Database"}, "ground_state": {"method": "r²SCAN+rVV10", "program": "dft", "energy_above_hull_meV_per_atom": 179, "magnetic_order": "none"}, "notes_on_the_results": {"notes": ["Every transition is moved up by 0.87 eV, which makes the least direct gap 3.76 eV, as in HSE06. That is also its band gap, to within 0.02 eV.", "The transition across r²SCAN+rVV10's least direct gap, at a point near k = (−0.05, 0.5, 0.31), is forbidden or nearly so: its Kane energy 2|p|²/m is under 0.01 eV. The first transition at that point whose mean Kane energy is 1 eV or more lies 0.63 eV higher.", "Some polarisation reaches 1 per μm at 3.92 eV, and at 4.19 eV all of them do, a spread of 0.27 eV. The first polarisation lies at 48° from a and the last at 3° from c, 88° apart. In between, the strongest absorption falls back to 0.83 per μm, at 4.00 eV.", "Up to 11 eV, the mean ε₂, smoothed by 0.1 eV, has peaks of 3.1 at 4.5 eV, 3.4 at 5.4 eV and 2.7 at 7.8 eV.", "The remaining notes are on the crystal's structure and ground state.", "Its volume ends 6% smaller than in the measured structure from which it began. The calculation leaves out thermal and zero-point expansion."]}, "run_times": {"this_property": ["HSE06 single point with band energies (76 atoms, 18 k-points, bands at 7 k-points): 39 s on 32 vCPUs (AMD EPYC).", "r²SCAN+rVV10 single point with independent-particle optics (76 atoms, 36 k-points, 284 bands, k·p interpolation between the k-points): 85 s on 16 vCPUs (AMD EPYC).", "r²SCAN+rVV10 single point with independent-particle optics (76 atoms, 36 k-points, 1 k-point for the optics, 104 empty bands): 30 s on 16 vCPUs (AMD EPYC).", "Together these used 51 vCPU-minutes."]}}